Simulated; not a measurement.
{"material": "amorphous Si₇₆C₁₆H₈ at 2.123 g/cm³", "family": "covalent amorphous films", "design": {"base": "Si", "second": "C", "second_percent": 16, "third": "H", "third_percent": 8, "fourth": null, "fourth_percent": 0, "packing": 90}, "nominal_atomic_percent": {"C": 16.0, "H": 8.0, "Si": 76.0}, "method": "One cell of this glass, which learned potentials quenched from the melt and DFT then relaxed. One cell's values scatter about the glass's. Springs hindered gas molecules from forming while it was hot, and where there is Si they also hinder any O from bonding to C or H. The density is an input. So fast a quench leaves far more dangling bonds than a real film has, and the composition may really crystallise or unmix. VASP then calculated the cells in r²SCAN+rVV10 at one k-point, without spin. A cell counts as relaxed if no force is over 0.15 eV/Å. A learned potential proposes how the ions follow a strain or a field, and directions in which it slides are pinned. That can leave one cell's modulus a fifth too high. The moduli are Voigt's averages, an upper bound. Neighbours are counted within 0.4 Å of the sum of their covalent radii but not across four-membered rings, and their means are over the atoms other than hydrogen. The mean bond length averages each kind of bond's median, and leaves out bonds to hydrogen. The formation energy is from the elements' crystals and molecules, whose runs had their own cutoff and k-meshes, with no correction. The electrons' responses are plain r²SCAN's. The spectrum is of independent electrons on a finer mesh, with the empty bands raised by HSE06's shift. The index is at 633 nm, from ε∞ in a finite field, with that spectrum's dispersion. A defect's absorption can pull a cell's index below √ε∞.", "check_against_measurements": {"summary": "Against measurements on deposited films, at their measured densities, this method's mean error, and its root-mean-square error in a change, were: Young's modulus 15% high and 31% (9 cases, and 4 with no value); index 31% high and 76% (10 cases, and 7 with no value); dielectric constant κ 4% low and 23% (13 cases, and 1 with no value). Over amorphous materials of all sorts, they were 1% high and 2% for 50 bond lengths, and 1% high and 13% for 53 coordination numbers. The index did no better than predicting no change. No formation energy or thermal conductivity was compared.", "properties": {"Young's modulus": {"bar": "missed, with an error in a change of 31%, against a bar of 22% and 143% for predicting no change", "least_change_taken_as_resolved": "37%"}, "dielectric constant κ": {"bar": "missed, with an error in a change of 23%, against a bar of 15% and 40% for predicting no change", "least_change_taken_as_resolved": "27%"}, "mean bond length": {"bar": "missed, with an error in a change of 2.7% among films, against a bar of 2% and 22% for predicting no change", "least_change_taken_as_resolved": "4%"}, "mean coordination number": {"bar": "missed, with an error in a change of 13% (15% among films), against a bar of 10% and 69% for predicting no change", "least_change_taken_as_resolved": "17%"}}, "failed": {"refractive index": "an error in a change of 76%, against a bar of 3.5% and 18% for predicting no change"}}, "atoms_in_the_cell": {"C": 17, "H": 8, "Si": 80}, "density_g_per_cm3": 2.123, "youngs_modulus_gpa": 99.353, "mean_coordination": 3.897, "mean_bond_length_angstrom": 2.247, "formation_energy_ev_per_atom": 0.343, "pressure_gpa": -2.821, "bulk_modulus_gpa": 60.545, "shear_modulus_gpa": 40.503, "hse06_gap_between_levels_at_gamma_ev": 0.165, "failures": ["It gave no response to a field. Its gap in r²SCAN is under 0.25 eV, which is too narrow for a finite field."], "structure_from_the_learned_potential": {"cubic_cell_side_angstrom": 12.436, "positions_angstrom": {"C": [[6.744, 9.231, 4.683], [3.847, 0.431, 0.964], [5.27, 8.686, 1.644], [9.735, 8.92, 7.793], [8.871, 8.53, 9.026], [6.165, 9.688, 1.463], [6.653, 8.089, 5.132], [9.107, 0.026, 10.039], [8.558, 11.286, 0.904], [9.931, 11.246, 9.483], [1.804, 11.663, 4.14], [5.929, 10.971, 2.218], [2.972, 11.977, 3.312], [7.807, 10.121, 11.063], [6.829, 0.66, 12.217], [6.511, 6.756, 5.618], [7.523, 11.089, 8.065]], "H": [[6.825, 10.978, 7.235], [10.796, 8.957, 8.107], [5.886, 11.766, 4.895], [9.546, 11.285, 1.358], [4.657, 8.778, 2.552], [3.789, 11.959, 6.751], [1.883, 10.746, 4.735], [11.003, 11.465, 9.497]], "Si": [[4.986, 0.414, 11.886], [7.262, 9.647, 9.333], [7.091, 3.703, 10.111], [2.775, 9.589, 0.337], [10.09, 5.992, 3.337], [6.575, 3.123, 5.041], [10.105, 1.618, 9.881], [4.115, 4.601, 6.915], [2.675, 6.12, 10.249], [11.702, 1.15, 6.266], [3.498, 1.176, 2.688], [3.719, 8.266, 7.594], [2.174, 1.046, 8.99], [11.542, 8.862, 12.012], [8.2, 7.066, 0.367], [4.861, 7.084, 10.691], [1.097, 3.257, 9.064], [10.561, 6.677, 12.405], [5.894, 2.084, 8.877], [1.856, 8.011, 9.146], [1.078, 4.462, 4.117], [7.006, 6.06, 10.814], [0.631, 9.51, 1.57], [1.965, 11.755, 10.646], [6.74, 3.722, 1.409], [0.403, 1.132, 1.799], [10.281, 2.796, 5.262], [8.409, 6.707, 9.037], [9.497, 1.806, 3.267], [7.11, 12.363, 1.556], [6.702, 10.917, 3.995], [7.719, 9.555, 0.407], [2.233, 7.683, 5.52], [2.813, 3.03, 12.067], [8.415, 3.722, 6.415], [11.145, 4.832, 11.106], [4.323, 3.89, 1.332], [10.989, 2.608, 1.508], [10.345, 11.726, 5.901], [12.078, 1.589, 8.554], [8.143, 11.884, 11.584], [3.957, 11.243, 1.931], [5.361, 6.54, 7.157], [0.707, 7.971, 3.491], [1.146, 4.438, 11.115], [2.919, 5.43, 5.113], [7.545, 2.483, 12.043], [7.626, 0.348, 8.835], [8.961, 11.99, 4.015], [1.075, 5.931, 2.326], [4.089, 10.807, 10.982], [11.349, 4.797, 4.989], [2.3, 5.053, 8.208], [2.138, 0.811, 0.158], [4.253, 7.77, 0.399], [9.967, 2.839, 11.862], [4.253, 5.302, 3.275], [1.114, 9.525, 10.846], [6.361, 5.458, 4.175], [3.142, 0.869, 6.816], [4.967, 2.455, 6.712], [7.879, 5.673, 2.344], [4.966, 9.15, 9.45], [8.916, 3.304, 8.676], [11.313, 5.986, 7.013], [9.358, 10.757, 7.727], [10.775, 10.536, 3.915], [7.169, 2.011, 2.959], [4.009, 1.884, 10.324], [1.588, 2.305, 3.464], [11.422, 5.176, 1.624], [10.797, 8.169, 4.159], [0.986, 6.819, 7.329], [3.221, 5.983, 1.361], [10.273, 5.197, 8.952], [9.579, 9.629, 10.497], [1.403, 0.789, 5.206], [9.885, 7.69, 6.331], [0.287, 11.438, 2.898], [8.089, 6.165, 6.634]]}}, "structure_relaxed_by_dft": {"cubic_cell_side_angstrom": 12.436, "positions_angstrom": {"C": [[6.754, 9.241, 4.694], [3.837, 0.446, 0.973], [5.26, 8.678, 1.69], [9.784, 8.901, 7.803], [8.899, 8.509, 9.043], [6.145, 9.688, 1.456], [6.646, 8.09, 5.136], [9.1, 0.018, 10.028], [8.542, 11.259, 0.902], [9.946, 11.241, 9.489], [1.794, 11.627, 4.158], [5.914, 10.983, 2.219], [2.965, 11.965, 3.323], [7.787, 10.125, 11.041], [6.844, 0.686, 12.236], [6.51, 6.758, 5.631], [7.545, 11.035, 8.031]], "H": [[6.886, 10.93, 7.164], [10.845, 8.925, 8.133], [5.923, 11.81, 4.907], [9.538, 11.246, 1.342], [4.638, 8.782, 2.596], [3.805, 11.962, 6.779], [1.852, 10.701, 4.751], [11.021, 11.47, 9.508]], "Si": [[4.993, 0.468, 11.894], [7.263, 9.63, 9.308], [7.091, 3.68, 10.079], [2.795, 9.64, 0.344], [10.105, 5.972, 3.318], [6.563, 3.121, 5.031], [10.093, 1.612, 9.88], [4.118, 4.613, 6.938], [2.634, 6.15, 10.289], [11.708, 1.149, 6.248], [3.479, 1.177, 2.73], [3.643, 8.219, 7.611], [2.185, 1.113, 8.974], [11.535, 8.88, 12.03], [8.192, 7.048, 0.346], [4.84, 7.112, 10.696], [1.073, 3.279, 9.124], [10.562, 6.68, 12.402], [5.888, 2.023, 8.867], [1.797, 8.026, 9.182], [1.098, 4.445, 4.119], [6.978, 6.048, 10.739], [0.642, 9.495, 1.581], [2.002, 11.823, 10.61], [6.742, 3.731, 1.405], [0.395, 1.119, 1.777], [10.283, 2.787, 5.25], [8.43, 6.688, 8.995], [9.52, 1.805, 3.255], [7.105, 12.373, 1.573], [6.707, 10.929, 3.998], [7.678, 9.54, 0.376], [2.193, 7.683, 5.526], [2.813, 3.091, 12.114], [8.406, 3.71, 6.398], [11.106, 4.869, 11.071], [4.32, 3.853, 1.39], [11.005, 2.627, 1.502], [10.319, 11.75, 5.905], [12.029, 1.66, 8.532], [8.133, 11.889, 11.572], [3.972, 11.253, 1.934], [5.402, 6.535, 7.265], [0.688, 7.939, 3.491], [1.107, 4.459, 11.185], [2.918, 5.433, 5.133], [7.553, 2.507, 12.041], [7.615, 0.327, 8.775], [8.98, 11.974, 3.991], [1.097, 5.908, 2.322], [4.133, 10.849, 10.952], [11.364, 4.784, 4.963], [2.303, 5.056, 8.238], [2.146, 0.843, 0.158], [4.254, 7.791, 0.417], [9.968, 2.845, 11.858], [4.229, 5.316, 3.279], [1.126, 9.582, 10.863], [6.351, 5.462, 4.177], [3.156, 0.878, 6.806], [4.966, 2.464, 6.707], [7.88, 5.675, 2.363], [4.952, 9.16, 9.4], [8.918, 3.282, 8.64], [11.338, 5.945, 6.992], [9.388, 10.732, 7.729], [10.786, 10.513, 3.932], [7.194, 2.022, 2.95], [4.007, 1.961, 10.353], [1.575, 2.283, 3.457], [11.446, 5.176, 1.609], [10.798, 8.143, 4.173], [0.98, 6.818, 7.357], [3.227, 5.972, 1.319], [10.274, 5.172, 8.914], [9.569, 9.626, 10.499], [1.403, 0.771, 5.206], [9.924, 7.668, 6.34], [0.277, 11.432, 2.89], [8.121, 6.162, 6.606]]}}, "run_times": ["melt and quenches on learned NEPs in LAMMPS, and an anneal on PET-MAD-S 1.6, 6 runs (105 to 110 atoms): 4,330 to 6,357 s each on 4 vCPUs (AMD EPYC).", "r²SCAN+rVV10 relaxation in VASP, 6 runs (105 to 110 atoms): 537 to 1,399 s each on 16 vCPUs (AMD EPYC, Intel Xeon).", "r²SCAN response to a field in VASP, 2 runs (105 to 110 atoms): 2,705 to 3,204 s each on 16 vCPUs (AMD EPYC).", "r²SCAN+rVV10 force constants in VASP, 2 runs (105 to 110 atoms): 770 to 898 s each on 16 vCPUs (AMD EPYC).", "r²SCAN+rVV10 elastic constants in VASP, 6 runs (105 to 110 atoms): 700 to 1,825 s each on 16 vCPUs (AMD EPYC, Intel Xeon).", "HSE06 levels in VASP, 4 runs (105 to 110 atoms): 113 to 245 s each on 16 vCPUs (AMD EPYC).", "r²SCAN optical spectrum in VASP, 4 runs (105 to 110 atoms): 811 to 1,117 s each on 16 vCPUs (AMD EPYC).", "r²SCAN response to a field in VASP, with no result, 2 runs: 109 to 146 s each on 16 vCPUs (AMD EPYC)."]}